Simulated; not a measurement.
{"formula": "LiAgTiF6", "space_group": "P-31c", "property": "spin–orbit splittings at the band edges", "method": {"name": "r²SCAN with spin–orbit coupling", "program": "dft", "known_error": "In our tests on 11 semiconductors with no atom heavier than tellurium, r²SCAN's split-off energies were typically 5% under the measured ones (in Carrier and Wei, arXiv:cond-mat/0403409), while its gaps are usually too narrow, and its spin splittings have had only one test against measurement (Sakano et al., arXiv:1205.3005)."}, "notes": ["The bands, and so the gap, were made self-consistent with spin–orbit coupling, with no atom moved.", "The crystal has an inversion, which with time reversal keeps every level twofold, so no band's spins are split.", "Coordinates of k are in the reciprocal axes of the conventional cell.", "The remaining notes are on the crystal's structure and ground state.", "r²SCAN puts Cu's and Ag's filled d levels too high, so such a compound's gap is typically 1 to 2 eV too narrow, and can close."], "structure": {"cell": {"a": 5.167, "c": 10.257}, "sites": [["Li", "2c", "1/3", "2/3", 0.25], ["Ag", "2b", 0, 0, 0], ["Ti", "2d", "2/3", "1/3", 0.25], ["F", "12i", 0.0197, 0.3825, 0.6469]], "relaxed_in": "r²SCAN", "starting_structure": "a calculated one from the Alexandria database"}, "values": {"r²SCAN_gap_without_the_coupling_eV": 2.57, "r²SCAN_gap_with_the_coupling_eV": 2.5, "valence_top_at": "M", "conduction_bottom_at": "near k = (0.32, 0.32, 0.44)", "valence_spin_splitting_meV": 0, "valence_spin_splitting_coefficient_α_eV_Å": 0, "conduction_spin_splitting_meV": 0, "conduction_spin_splitting_coefficient_α_eV_Å": 0}, "ground_state": {"method": "r²SCAN", "program": "dft", "energy_above_hull_meV_per_atom": 9, "magnetic_order": "none"}, "notes_on_the_results": {"notes": ["Without the coupling, neither edge is a threefold level that lies clear of the other bands, so no split-off energy is given."]}, "run_times": {"this_property": ["r²SCAN+SOC single point with band energies (18 atoms, 48 k-points, with a search for the band edges over many further k-points): 12 s on 16 vCPUs (AMD EPYC)."]}}